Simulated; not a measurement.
{"formula": "La2Ag3Sn2", "space_group": "C2/m", "property": "plasma frequency and Fermi velocity", "method": {"name": "r²SCAN", "program": "The DFT code and BoltzTraP2 26.3.1", "known_error": "In our tests on 28 metals, its plasma frequencies missed the measured ones by 13% in the median and were mostly too high, most of all in the magnets Fe and FeSn, at 1.7 and 2.6 times the measured."}, "notes": ["BoltzTraP2 interpolated the bands from 349 irreducible k-points. The sums over the Fermi surface are at 300 K, without spin–orbit coupling. The plasma frequency is Drude's, unscreened. All electrons are taken to have one mean free path λ, which isn't calculated. Correlations that make electrons heavier are left out."], "structure": {"cell": {"a": 11.378, "b": 4.718, "c": 7.051, "beta": 110.22}, "sites": [["La", "4i", 0.3537, 0, 0.2516], ["Ag", "2a", 0, 0, 0], ["Ag", "4i", 0.0972, 0, 0.4233], ["Sn", "4i", 0.3535, 0, 0.7685]], "relaxed_in": "r²SCAN", "starting_structure": "a calculated one from the Alexandria database"}, "values": {"plasma_frequency_eV": 3.22, "rms_fermi_velocity_1e5_m_per_s": 4.22, "resistivity_times_mean_free_path_1e-16_ohm_m2": 21.9, "lowest_plasma_frequency_eV": 2.47, "highest_plasma_frequency_eV": 3.57, "resistivity_times_mean_free_path_along_best_axis_1e-16_ohm_m2": 18.8, "resistivity_times_mean_free_path_along_worst_axis_1e-16_ohm_m2": 32.1}, "ground_state": {"method": "r²SCAN", "program": "dft", "energy_above_hull_meV_per_atom": 110, "magnetic_order": "none"}, "notes_on_the_results": {"notes": ["The plasma frequency is 3.57 eV along b, 3.49 at 19° from [101] and 2.47 at 8° from [10−1], with a root mean square of 3.22. On their own k-mesh, these sums have 0.56 states per eV and atom at the Fermi level.", "The resistivity times λ is 18.8 × 10⁻¹⁶ Ω m² along b, 19.0 at 16° from [101] and 32.1 at 12° from [10−1], with a harmonic mean of 21.9."]}, "run_times": {"this_property": ["r²SCAN single point with band energies, 3 runs (7 atoms, 288 k-points): from 10 s (bands at 134 k-points) to 26 s (bands at 320 k-points) on 16 vCPUs, summing to 54 s.", "BoltzTraP2, band interpolation and Boltzmann transport, 2 runs (7 atoms, 5 bands): 4 s (134 irreducible k-points) and 4 s (349 irreducible k-points) on 4 vCPUs (AMD EPYC).", "Together these used 15 vCPU-minutes."]}}